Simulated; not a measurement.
{"formula": "BaAg6Ga2", "space_group": "P4/mmm", "property": "optical response and colour of a metal", "method": {"name": "r²SCAN", "program": "dft", "known_error": "In our tests on 21 metals, its reflectance near 633 nm missed the measured one by 4 percentage points in the median, but by 19 to 28 in copper, TiN and AuAl₂, and in an earlier test by 38 in VN."}, "notes": ["The spectrum is that of independent particles, without local fields or spin–orbit coupling. The free electrons' damping isn't calculated, but taken as 0.1 eV. The transitions between bands are smeared by 0.1 eV, and their lifetimes, which would smooth peaks and dips, are left out.", "A reflectance is a flat surface's at normal incidence, and the colour is that of its mirror reflection in daylight. They and ε are means over polarisations. The film is free-standing and has that mean ε, and the sunlight is AM1.5G. The sphere is far smaller than the wavelength, and a value for a range is a mean over photon energy.", "r²SCAN puts the filled d bands of Ag too high, so any transitions from them begin too low, in a true metal by some tenths of an eV.", "The lowest plasmon is taken as the first energy at which ε₁ rises through zero with an ε₂ under 2, or under 5 if that zero is sharp. The strongest peak of energy loss can lie far higher."], "values": {"unscreened_plasma_energy_of_free_electrons_eV": 5.09, "least_unscreened_plasma_energy_over_polarisations_eV": 4.68, "polarisation_of_plasmon_and_onset": "along c", "lowest_plasmon_eV": 7.51, "interband_onset_eV": null, "reflectance_percent": {"450 nm": 65, "550 nm": 70, "633 nm": 69, "650 nm": 69}, "permittivity_at_633_nm": {"ε1": -13, "ε2": 17}, "interband_ε2": {"0.5 eV": 64, "0.75 eV": 55, "1 eV": 35, "1.25 eV": 29, "1.5 eV": 21, "2 eV": 16, "3 eV": 5.5, "5 eV": 4.0}, "plasmonic_quality_−ε1/ε2_at_633_nm": 0.77, "colour_CIELAB": {"L*": 87, "a*": 0, "b*": 3, "C*": 3}, "sunlight_absorbed_by_an_opaque_piece_percent": 31, "daylight_through_a_10_nm_film_percent": 32, "width_of_hyperbolic_range_eV": 0.0, "absorption_of_a_small_sphere_in_water_um2_per_um3": {"400 to 700 nm": 21, "700 to 1350 nm": 4.8}, "mean_interband_ε2_from_800_to_2500_nm": 40}, "structure": {"cell": {"a": 4.774, "c": 8.213}, "sites": [["Ba", "1a", 0, 0, 0], ["Ag", "1b", 0, 0, 0.5], ["Ag", "1d", 0.5, 0.5, 0.5], ["Ag", "4i", 0, 0.5, 0.3114], ["Ga", "2h", 0.5, 0.5, 0.1587]], "relaxed_in": "r²SCAN", "starting_structure": "a calculated one from the Alexandria database"}, "ground_state": {"method": "r²SCAN", "program": "dft", "energy_above_hull_meV_per_atom": 36, "magnetic_order": "none"}, "notes_on_the_results": {"notes": ["The free electrons' plasma energy is 5.09 eV (4.7 across c and 5.8 along c). The plasmon is given for light polarised along c, where the crystal conducts best. With the transitions between bands, the lowest plasmon lies at 7.51 eV, where that polarisation's ε₁ rises through zero and ε₂, with the free electrons' part, is 1.9. By axis, the lowest plasmons are: none under 8 eV (a zero at 7.47 eV is too damped) across c and 7.51 eV along c.", "For light polarised along c, the ε₂ of the transitions between bands is already over 1 at 0.3 eV, the lowest energy that is looked at, so no onset is given. A clear window, in which it stays under 1 just above the plasmon, is looked for only where the plasmon lies under 5 eV.", "At 633 nm, by axis, ε is −8.0 + 19i across c and −23 + 12i along c. Depending on the polarisation, it reflects 62% across c and 84% along c, a contrast of 21 points by the unrounded values.", "Between 0.5 and 5 eV, a small sphere of it in water absorbs with its most prominent peak at 3.22 eV, where its cross-section for each volume is 91 μm² per μm³ and ε is −3.8 + 2.0i for the polarisation that absorbs most. The sphere's plasmon needs ε₁ near −3.5 and a small ε₂."]}, "run_times": {"this_property": ["r²SCAN single point with independent-particle optics (9 atoms, 384 k-points, 192-point k-mesh for the optics, 137 bands, k·p interpolation between the k-points): 82 s on 4 vCPUs (AMD EPYC)."]}}